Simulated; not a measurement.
{"formula": "Cs2FeF5", "space_group": "P4/mmm", "property": "refractive index and optical absorption", "method": {"name": "r²SCAN+U by independent particles, moved to HSE06's gap, without excitons, local fields, phonons or spin–orbit coupling", "program": "dft", "known_error": "We have no test on magnets, and in our tests on 54 other crystals with direct gaps over 1.2 eV, it missed the refractive index measured below the gap by 3% on average."}, "notes": ["In a magnet one shift for all transitions is crude, and those within an ion's own shell, which colour many such crystals, are missing.", "The onsets share the error of HSE06's gap. In our tests on 44 magnetic insulators of 3d metals, HSE06 missed the measured gap, mostly an edge of absorption, by 0.7 eV on average, and was usually too wide.", "The remaining notes are on the crystal's structure and ground state.", "In our tests on five chlorides and bromides, the gap in r²SCAN with a U was up to 1.5 eV too narrow. We have tested no fluoride, whose gap may be several eV too narrow.", "r²SCAN+U can choose the wrong magnetic order, or give one to a crystal that really has none."], "structure": {"cell": {"a": 6.595, "c": 4.028}, "sites": [["Cs", "2e", 0, 0.5, 0.5], ["Fe", "1a", 0, 0, 0], ["F", "1b", 0, 0, 0.5], ["F", "4j", 0.2058, 0.2058, 0]], "relaxed_in": "r²SCAN+U (U = 2.5 eV on Fe)", "starting_structure": "a calculated one from the Open Quantum Materials Database"}, "values": {"refractive_index_at_long_wavelengths": 1.48, "electronic_permittivity": 2.18, "refractive_index_at_589_nm": 1.49, "birefringence_at_long_wavelengths": 0.006, "birefringence_at_589_nm": 0.007, "abbe_number": 56, "onset_of_direct_absorption_at_1_per_μm_eV": 5.79, "onset_above_band_gap_eV": 0.89, "onset_of_direct_absorption_at_10_per_μm_eV": 6.28, "direct_absorption_at_589_nm_per_μm": 0, "efficiency_of_an_ideal_solar_cell_0.5_μm_thick_by_direct_absorption_percent": 0.0}, "ground_state": {"method": "r²SCAN+U", "program": "dft", "energy_above_hull_meV_per_atom": 0, "magnetic_order": "antiferromagnetic"}, "notes_on_the_results": {"notes": ["Every transition is moved up by 1.34 eV, which makes the least direct gap 4.92 eV, as in HSE06. That is also its band gap, to within 0.02 eV.", "The transition across r²SCAN+U's least direct gap is forbidden or nearly so: its Kane energy 2|p|²/m is under 0.01 eV. The first transition at that point whose mean Kane energy is 1 eV or more lies 2.92 eV higher.", "Direct absorption that is under 1 per μm, but can still matter in a thick piece, begins at the least direct gap of 4.92 eV.", "Some polarisation reaches 1 per μm at 5.78 eV, and at 6.11 eV all of them do, a spread of 0.33 eV. By axis, it is first reached at 5.78 eV across c and 6.11 eV along c.", "Up to 12 eV, the mean ε₂, smoothed by 0.1 eV, has 5 peaks, of which the lowest in energy and the most prominent are 1.8 at 6.5 eV, 0.66 at 7.7 eV, 1.2 at 8.4 eV and 1.0 at 9.0 eV."]}, "run_times": {"this_property": ["HSE06 single point with band energies (16 atoms, 3×3×3 k-mesh, bands at 6 k-points, spin-polarised): 75 s on 16 vCPUs (Intel Xeon).", "r²SCAN+U single point with independent-particle optics (16 atoms, 5×5×5 k-mesh, 145 bands, k·p interpolation between the k-points, spin-polarised): 2.3 min on 4 vCPUs (Intel Xeon).", "r²SCAN+U single point with independent-particle optics (16 atoms, 5×5×5 k-mesh, 1 k-point for the optics, 45 empty bands, spin-polarised): 20 s on 16 vCPUs (AMD EPYC).", "Together these used 35 vCPU-minutes."]}}